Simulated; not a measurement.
{"material": "ZrGe₂ on 3C-SiC(001)", "family": "contacts to silicon carbide", "design": {"semiconductor": "3C-SiC", "face": "(001)", "contact": "ZrGe2"}, "name": "ZrGe₂ on 3C-SiC(001)", "semiconductor": "3C-SiC", "semiconductor_face": "(001)", "contact": "ZrGe2", "contact_structure": "C49", "contact_space_group": "Cmcm", "spin": "none, so any magnetic order is left out", "terminating_element": null, "segregated_element": null, "method": "Periodic cells of alternating semiconductor and contact, each with two interfaces and its own orientation of the contact, which takes the strain. The learned potential PET-MAD chose each cell's endings and arrangement. Our DFT code then relaxed all but the semiconductor's middle in r²SCAN (PAW, 480 eV). A barrier joins r²SCAN's Fermi level to the bulk's HSE06 band edges through the electrostatic potential in that middle, with spin–orbit coupling in the valence edge. It and the interface energy are means of the cell's two interfaces. The interface energy is against the bulk semiconductor and the strained contact, whose strain energy is the learned potential's, at the chemical potentials given, which are in the middle of any range that is left free, and against the pure element for any added atoms. That with no reservoir has each cell at the potentials that favour it least, of those that the two crystals allow. A relaxation has settled once its forces are under 0.12 eV/Å and the next step promises under 0.03 eV, or once they are under 0.35 eV/Å and two steps have gained under 0.03 eV.", "check_against_measurements": {"summary": "This method failed its comparison with measurements on such contacts. Against 8 published barriers of cleanly laid or reacted contacts on bare 6H-SiC, it was 0.39 eV off (root mean square), and 0.18 eV too high on average. Seven more, on oxygen-covered 3C-SiC, were 0.71 eV too low. Over all 15, the difference between two contacts was 0.51 eV off, which is worse than the 0.41 eV of predicting none, and had the right sign in only 12 of 23 pairs that differ by 0.2 eV or more. Most compounds, and interface energies, are unchecked. The calculated gaps are 0.11 to 0.14 eV under the measured ones in Hara's thesis (Kyoto University). So these values are this method's, and aren't known to be a real contact's.", "properties": {}}, "notes": ["with one cell, the barrier is that of the arrangement found, and another search could give a different one", "every interface is clean and at 0 K; the search lets the outer 3 to 4 Å of each crystal mix, which for a reactive metal can take up most or all of the contact, as that may be only 11 Å thick", "the search is short and can miss the lowest arrangement, and the barriers have no image lowering or band bending", "the k-mesh is shifted to leave out the zone's centre, so states at a band's very edge aren't sampled; a negative barrier means that the Fermi level lies in the band, and its size is rough", "VASP supplied the band edges' small steps from the k-mesh to the true extrema, and the spin–orbit shift"], "electron_barrier_eV": 0.34, "hole_barrier_eV": 1.88, "hse06_band_gap_eV": 2.22, "interface_energy_J_per_m2": 1.94, "interface_energy_with_no_reservoir_J_per_m2": 3.04, "values_are": "means over the cells", "cells_without_a_result": 0, "barrier_standard_error_eV": 0.27, "barrier_standard_error_is": "from the 0.27 eV by which such a contact's cells usually scatter", "chemical_potentials_against_the_elements_eV": {"Si": -0.36, "C": -0.36, "Zr": -0.94, "Ge": -0.47}, "cells": [{"contact_face": "(010)", "contact_strains_percent": [3.2, 2.2], "area_angstrom2": 75.8, "formula": "C72Ge50Si80Zr33", "electron_barrier_eV": 0.34, "hole_barrier_eV": 1.88, "interface_energy_J_per_m2": 1.94, "rough_electron_barriers_at_the_semiconductors_upper_and_lower_faces_from_the_field_in_its_middle_eV": [0.41, 0.27], "k_mesh": [4, 4, 1], "largest_force_eV_per_angstrom": 0.088, "relaxation_settled": true, "thickest_mixed_layer_angstrom": 0.0, "contact_atoms": 83, "contact_atoms_over_3.6_angstrom_from_the_semiconductors": 63, "structure_from_the_learned_potential": {"lattice_angstrom": [[6.157, 6.157, 0.0], [-6.157, 6.157, 0.0], [4.289, 0.254, 42.761]], "species": ["Zr", "Zr", "Zr", "Zr", "Zr", "Ge", "Ge", "Ge", "Ge", "Ge", "Ge", "Ge", "Ge", "Ge", "Zr", "Zr", "Zr", "Zr", "Zr", "Ge", "Zr", "Zr", "Si", "Si", "Si", "Si", "Si", "Si", "Si", "Si", "C", "C", "C", "C", "C", "C", "C", "C", "Si", "Si", "Si", "Si", "Si", "Si", "Si", "Si", "C", "C", "C", "C", "C", "C", "C", "C", "Si", "Si", "Si", "Si", "Si", "Si", "Si", "Si", "C", "C", "C", "C", "C", "C", "C", "C", "Si", "Si", "Si", "Si", "Si", "Si", "Si", "Si", "C", "C", "C", "C", "C", "C", "C", "C", "Si", "Si", "Si", "Si", "Si", "Si", "Si", "Si", "C", "C", "C", "C", "C", "C", "C", "C", "Si", "Si", "Si", "Si", "Si", "Si", "Si", "Si", "C", "C", "C", "C", "C", "C", "C", "C", "Si", "Si", "Si", "Si", "Si", "Si", "Si", "Si", "C", "C", "C", "C", "C", "C", "C", "C", "Si", "Si", "Si", "Si", "Si", "Si", "Si", "Si", "C", "C", "C", "C", "C", "C", "C", "C", "Si", "Si", "Si", "Si", "Si", "Si", "Si", "Si", "C", "C", "C", "C", "C", "C", "C", "C", "Si", "Si", "Si", "Si", "Si", "Si", "Si", "Si", "Zr", "Zr", "Ge", "Zr", "Zr", "Zr", "Zr", "Ge", "Ge", "Ge", "Ge", "Ge", "Ge", "Ge", "Ge", "Ge", "Zr", "Zr", "Zr", "Zr", "Zr", "Ge", "Ge", "Ge", "Ge", "Ge", "Ge", "Ge", "Ge", "Ge", "Ge", "Zr", "Zr", "Zr", "Zr", "Zr", "Ge", "Ge", "Ge", "Ge", "Ge", "Ge", "Ge", "Ge", "Ge", "Ge", "Zr", "Zr", "Zr", "Zr", "Zr", "Ge", "Ge", "Ge", "Ge", "Ge", "Ge", "Ge", "Ge", "Ge", "Ge"], "cartesian_positions_angstrom": [[-0.405, 8.731, -16.131], [2.039, 3.829, -16.135], [-1.622, 4.981, -16.131], [3.303, 7.467, -16.114], [-5.314, 6.193, -16.111], [-2.843, 7.481, -15.498], [-0.447, 2.532, -15.336], [4.53, 5.075, -15.324], [0.872, 6.286, -15.271], [2.038, 9.77, -15.164], [-3.417, 5.574, -13.811], [-2.223, 9.343, -13.792], [0.225, 4.378, -13.547], [5.08, 6.844, -13.371], [1.443, 1.823, -13.356], [-0.944, 6.96, -13.237], [2.621, 5.624, -12.972], [0.23, 10.544, -12.947], [-2.213, 3.178, -12.898], [1.492, 8.102, -12.645], [-2.992, 9.196, -11.23], [-3.127, 6.082, -11.206], [-1.33, 1.655, -10.395], [1.064, 1.574, -10.397], [1.224, 4.722, -10.39], [-1.158, 4.485, -10.386], [-1.223, 10.907, -10.38], [-1.095, 7.624, -10.308], [1.164, 10.666, -10.308], [1.261, 7.68, -10.264], [1.565, 3.108, -9.319], [-4.636, 6.154, -9.316], [-1.533, 9.261, -9.31], [4.63, 6.237, -9.289], [-1.567, 6.093, -9.282], [1.514, 6.164, -9.212], [1.521, 9.205, -9.203], [-1.496, 3.081, -9.184], [3.083, 6.174, -8.208], [-3.074, 9.242, -8.187], [-3.065, 3.082, -8.179], [-3.095, 6.148, -8.174], [-0.002, 0.023, -8.176], [-0.022, 9.237, -8.145], [0.036, 3.085, -8.144], [-0.025, 6.142, -8.142], [3.087, 4.625, -7.11], [-3.079, 7.698, -7.109], [3.082, 7.697, -7.092], [-0.011, 10.791, -7.088], [-3.09, 4.622, -7.088], [-0.029, 7.694, -7.072], [0.026, 1.543, -7.071], [0.008, 4.616, -7.058], [1.539, 7.696, -5.996], [-1.538, 1.541, -5.994], [4.613, 4.625, -5.992], [1.532, 10.778, -5.99], [1.551, 4.623, -5.988], [-1.544, 4.616, -5.986], [-1.549, 7.696, -5.982], [-4.61, 7.696, -5.983], [-1.541, 3.078, -4.903], [-1.544, 6.157, -4.901], [-4.615, 6.158, -4.901], [1.546, 3.081, -4.903], [1.542, 6.16, -4.904], [1.537, 9.237, -4.907], [-1.544, 9.239, -4.905], [4.617, 6.16, -4.904], [0.0, 0.0, -3.81], [0.0, 3.079, -3.81], [-3.079, 3.079, -3.81], [-3.079, 6.157, -3.81], [3.079, 3.079, -3.81], [3.079, 6.157, -3.81], [0.0, 6.157, -3.81], [0.0, 9.236, -3.81], [0.0, 1.539, -2.721], [0.0, 4.618, -2.721], [-3.079, 4.618, -2.721], [-3.079, 7.696, -2.721], [3.079, 4.618, -2.721], [3.079, 7.696, -2.721], [0.0, 7.696, -2.721], [0.0, 10.775, -2.721], [1.539, 10.775, -1.633], [1.539, 1.539, -1.633], [4.618, 7.696, -1.633], [-1.539, 4.618, -1.633], [-1.539, 7.696, -1.633], [4.618, 4.618, -1.633], [1.539, 4.618, -1.633], [1.539, 7.696, -1.633], [-4.618, 6.157, -0.544], [1.539, 3.079, -0.544], [-1.539, 3.079, -0.544], [-1.539, 6.157, -0.544], [-1.539, 9.236, -0.544], [4.618, 6.157, -0.544], [1.539, 6.157, -0.544], [1.539, 9.236, -0.544], [-3.079, 3.079, 0.544], [-3.079, 6.157, 0.544], [0.0, 0.0, 0.544], [0.0, 3.079, 0.544], [0.0, 6.157, 0.544], [0.0, 9.236, 0.544], [3.079, 3.079, 0.544], [3.079, 6.157, 0.544], [-3.079, 4.618, 1.633], [-3.079, 7.696, 1.633], [0.0, 1.539, 1.633], [0.0, 4.618, 1.633], [0.0, 7.696, 1.633], [0.0, 10.775, 1.633], [3.079, 4.618, 1.633], [3.079, 7.696, 1.633], [4.618, 7.696, 2.721], [-1.539, 4.618, 2.721], [-4.618, 4.618, 2.721], [1.539, 1.539, 2.721], [1.539, 4.618, 2.721], [1.539, 7.696, 2.721], [-1.539, 7.696, 2.721], [4.618, 4.618, 2.721], [-1.539, 3.079, 3.81], [-1.539, 6.157, 3.81], [-4.618, 6.157, 3.81], [1.539, 3.079, 3.81], [1.539, 6.157, 3.81], [1.539, 9.236, 3.81], [-1.539, 9.236, 3.81], [4.618, 6.157, 3.81], [0.0, -0.0, 4.904], [0.002, 3.068, 4.898], [-3.079, 3.066, 4.895], [-3.079, 6.159, 4.898], [3.08, 3.075, 4.903], [3.08, 6.157, 4.895], [-0.001, 6.166, 4.894], [-0.001, 9.236, 4.898], [0.006, 4.626, 5.962], [-3.088, 4.603, 5.965], [3.08, 4.63, 5.986], [0.002, 10.765, 5.994], [-3.067, 7.694, 6.002], [-0.005, 1.53, 6.008], [-0.008, 7.707, 6.012], [3.081, 7.683, 6.012], [-1.541, 4.61, 7.018], [1.533, 4.628, 7.057], [1.535, 7.697, 7.069], [4.617, 4.619, 7.074], [1.549, 10.766, 7.074], [-4.608, 7.684, 7.086], [4.617, 7.68, 7.125], [-1.541, 7.699, 7.128], [1.541, 3.085, 8.12], [-1.531, 3.09, 8.125], [-1.555, 6.124, 8.122], [-4.596, 6.144, 8.157], [1.524, 6.155, 8.204], [-1.587, 9.257, 8.209], [4.659, 6.133, 8.217], [1.546, 9.236, 8.214], [0.012, 3.242, 9.181], [3.123, 5.77, 9.231], [-0.067, 9.637, 9.234], [-3.058, 5.917, 9.257], [-0.104, 5.729, 9.261], [-2.975, 3.498, 9.275], [3.002, 3.292, 9.309], [0.075, 12.148, 9.334], [1.523, 7.706, 10.027], [1.409, 1.554, 11.426], [0.126, 3.999, 11.551], [-0.977, 6.468, 11.857], [2.646, 5.18, 11.849], [0.203, 10.239, 11.86], [-2.358, 2.799, 11.967], [-3.482, 5.299, 12.071], [-2.263, 8.923, 12.076], [5.085, 6.507, 12.161], [1.402, 7.7, 12.648], [-0.346, 2.262, 13.861], [-2.904, 7.092, 13.96], [0.774, 5.685, 14.009], [4.513, 4.632, 14.022], [2.028, 9.679, 14.127], [-5.382, 5.944, 14.802], [2.093, 3.353, 14.811], [-1.674, 4.653, 14.848], [3.282, 7.095, 14.838], [-0.423, 8.322, 14.848], [-2.259, 2.792, 16.969], [-1.032, 6.485, 16.974], [1.426, 1.565, 16.972], [0.194, 10.195, 16.972], [2.661, 5.251, 16.965], [0.203, 4.019, 16.975], [1.429, 7.716, 16.979], [-2.27, 8.95, 16.994], [-3.507, 5.27, 16.987], [5.13, 6.496, 16.98], [-0.418, 2.182, 19.165], [0.814, 5.869, 19.157], [-2.886, 7.106, 19.17], [2.04, 9.572, 19.153], [4.506, 4.645, 19.162], [-1.651, 4.641, 19.863], [-0.417, 8.334, 19.865], [2.045, 3.41, 19.872], [-5.347, 5.873, 19.873], [3.273, 7.106, 19.866], [-2.271, 2.798, 21.587], [-1.033, 6.488, 21.587], [1.426, 1.564, 21.59], [0.194, 10.182, 21.59], [2.658, 5.259, 21.59], [-3.499, 5.261, 22.296], [-2.27, 8.946, 22.299], [0.193, 4.025, 22.295], [5.121, 6.492, 22.295], [1.425, 7.72, 22.311], [2.05, 9.574, 24.469], [-2.888, 7.109, 24.476], [-0.411, 2.175, 24.477], [4.504, 4.639, 24.467], [0.817, 5.866, 24.478], [-1.638, 4.644, 24.488], [-0.424, 8.334, 24.487], [2.034, 3.406, 24.483], [-5.347, 5.881, 24.48], [3.289, 7.103, 24.479]]}, "structure_relaxed_in_r2scan": {"lattice_angstrom": [[6.157, 6.157, 0.0], [-6.157, 6.157, 0.0], [4.359, 0.295, 42.739]], "species": ["Zr", "Zr", "Zr", "Zr", "Zr", "Ge", "Ge", "Ge", "Ge", "Ge", "Ge", "Ge", "Ge", "Ge", "Zr", "Zr", "Zr", "Zr", "Zr", "Ge", "Zr", "Zr", "Si", "Si", "Si", "Si", "Si", "Si", "Si", "Si", "C", "C", "C", "C", "C", "C", "C", "C", "Si", "Si", "Si", "Si", "Si", "Si", "Si", "Si", "C", "C", "C", "C", "C", "C", "C", "C", "Si", "Si", "Si", "Si", "Si", "Si", "Si", "Si", "C", "C", "C", "C", "C", "C", "C", "C", "Si", "Si", "Si", "Si", "Si", "Si", "Si", "Si", "C", "C", "C", "C", "C", "C", "C", "C", "Si", "Si", "Si", "Si", "Si", "Si", "Si", "Si", "C", "C", "C", "C", "C", "C", "C", "C", "Si", "Si", "Si", "Si", "Si", "Si", "Si", "Si", "C", "C", "C", "C", "C", "C", "C", "C", "Si", "Si", "Si", "Si", "Si", "Si", "Si", "Si", "C", "C", "C", "C", "C", "C", "C", "C", "Si", "Si", "Si", "Si", "Si", "Si", "Si", "Si", "C", "C", "C", "C", "C", "C", "C", "C", "Si", "Si", "Si", "Si", "Si", "Si", "Si", "Si", "C", "C", "C", "C", "C", "C", "C", "C", "Si", "Si", "Si", "Si", "Si", "Si", "Si", "Si", "Zr", "Zr", "Ge", "Zr", "Zr", "Zr", "Zr", "Ge", "Ge", "Ge", "Ge", "Ge", "Ge", "Ge", "Ge", "Ge", "Zr", "Zr", "Zr", "Zr", "Zr", "Ge", "Ge", "Ge", "Ge", "Ge", "Ge", "Ge", "Ge", "Ge", "Ge", "Zr", "Zr", "Zr", "Zr", "Zr", "Ge", "Ge", "Ge", "Ge", "Ge", "Ge", "Ge", "Ge", "Ge", "Ge", "Zr", "Zr", "Zr", "Zr", "Zr", "Ge", "Ge", "Ge", "Ge", "Ge", "Ge", "Ge", "Ge", "Ge", "Ge"], "cartesian_positions_angstrom": [[-0.465, 8.696, -16.132], [1.943, 3.751, -16.154], [-1.711, 4.928, -16.132], [3.214, 7.434, -16.139], [-5.408, 6.16, -16.122], [-2.932, 7.442, -15.501], [-0.523, 2.462, -15.428], [4.429, 5.032, -15.347], [0.774, 6.231, -15.333], [1.974, 9.773, -15.18], [-3.508, 5.575, -13.776], [-2.294, 9.314, -13.768], [0.122, 4.347, -13.664], [4.984, 6.846, -13.424], [1.372, 1.8, -13.308], [-1.036, 6.966, -13.264], [2.503, 5.535, -13.025], [0.166, 10.547, -12.936], [-2.283, 3.17, -12.801], [1.422, 8.056, -12.618], [-3.018, 9.21, -11.156], [-3.118, 6.103, -11.151], [-1.33, 1.664, -10.392], [1.051, 1.571, -10.393], [1.194, 4.747, -10.398], [-1.155, 4.485, -10.362], [-1.189, 10.88, -10.368], [-1.075, 7.627, -10.344], [1.188, 10.656, -10.321], [1.277, 7.703, -10.247], [1.553, 3.115, -9.309], [-4.638, 6.147, -9.305], [-1.512, 9.257, -9.301], [4.631, 6.222, -9.303], [-1.546, 6.103, -9.27], [1.525, 6.172, -9.209], [1.534, 9.221, -9.188], [-1.499, 3.082, -9.158], [3.09, 6.168, -8.211], [-3.068, 9.24, -8.189], [-3.06, 3.089, -8.166], [-3.086, 6.154, -8.175], [-0.005, 0.021, -8.176], [-0.006, 9.238, -8.136], [0.03, 3.085, -8.13], [-0.009, 6.148, -8.134], [3.092, 4.623, -7.107], [-3.076, 7.701, -7.107], [3.087, 7.695, -7.087], [-0.009, 10.792, -7.078], [-3.084, 4.629, -7.079], [-0.021, 7.696, -7.059], [0.028, 1.538, -7.064], [0.013, 4.621, -7.049], [1.547, 7.695, -5.994], [-1.537, 1.541, -5.993], [4.615, 4.624, -5.99], [1.537, 10.78, -5.989], [1.556, 4.624, -5.988], [-1.541, 4.62, -5.984], [-1.546, 7.698, -5.982], [-4.608, 7.695, -5.984], [-1.541, 3.079, -4.901], [-1.544, 6.159, -4.897], [-4.613, 6.158, -4.897], [1.548, 3.08, -4.902], [1.545, 6.16, -4.899], [1.539, 9.237, -4.904], [-1.544, 9.24, -4.9], [4.617, 6.159, -4.9], [0.0, 0.0, -3.81], [0.0, 3.079, -3.81], [-3.079, 3.079, -3.81], [-3.079, 6.157, -3.81], [3.079, 3.079, -3.81], [3.079, 6.157, -3.81], [0.0, 6.157, -3.81], [0.0, 9.236, -3.81], [0.0, 1.539, -2.721], [0.0, 4.618, -2.721], [-3.079, 4.618, -2.721], [-3.079, 7.696, -2.721], [3.079, 4.618, -2.721], [3.079, 7.696, -2.721], [0.0, 7.696, -2.721], [0.0, 10.775, -2.721], [1.539, 10.775, -1.633], [1.539, 1.539, -1.633], [4.618, 7.696, -1.633], [-1.539, 4.618, -1.633], [-1.539, 7.696, -1.633], [4.618, 4.618, -1.633], [1.539, 4.618, -1.633], [1.539, 7.696, -1.633], [-4.618, 6.157, -0.544], [1.539, 3.079, -0.544], [-1.539, 3.079, -0.544], [-1.539, 6.157, -0.544], [-1.539, 9.236, -0.544], [4.618, 6.157, -0.544], [1.539, 6.157, -0.544], [1.539, 9.236, -0.544], [-3.079, 3.079, 0.544], [-3.079, 6.157, 0.544], [0.0, 0.0, 0.544], [0.0, 3.079, 0.544], [0.0, 6.157, 0.544], [0.0, 9.236, 0.544], [3.079, 3.079, 0.544], [3.079, 6.157, 0.544], [-3.079, 4.618, 1.633], [-3.079, 7.696, 1.633], [0.0, 1.539, 1.633], [0.0, 4.618, 1.633], [0.0, 7.696, 1.633], [0.0, 10.775, 1.633], [3.079, 4.618, 1.633], [3.079, 7.696, 1.633], [4.618, 7.696, 2.721], [-1.539, 4.618, 2.721], [-4.618, 4.618, 2.721], [1.539, 1.539, 2.721], [1.539, 4.618, 2.721], [1.539, 7.696, 2.721], [-1.539, 7.696, 2.721], [4.618, 4.618, 2.721], [-1.539, 3.079, 3.81], [-1.539, 6.157, 3.81], [-4.618, 6.157, 3.81], [1.539, 3.079, 3.81], [1.539, 6.157, 3.81], [1.539, 9.236, 3.81], [-1.539, 9.236, 3.81], [4.618, 6.157, 3.81], [0.0, 0.002, 4.906], [0.004, 3.068, 4.9], [-3.078, 3.065, 4.894], [-3.078, 6.16, 4.899], [3.082, 3.076, 4.904], [3.082, 6.16, 4.896], [0.0, 6.168, 4.894], [-0.0, 9.238, 4.899], [0.016, 4.627, 5.952], [-3.089, 4.598, 5.957], [3.093, 4.633, 5.98], [0.001, 10.767, 5.991], [-3.065, 7.697, 5.997], [-0.001, 1.53, 6.009], [-0.002, 7.711, 6.007], [3.086, 7.685, 6.013], [-1.535, 4.609, 6.999], [1.548, 4.622, 7.044], [1.538, 7.701, 7.072], [4.622, 4.625, 7.084], [1.549, 10.777, 7.068], [-4.6, 7.686, 7.09], [4.624, 7.683, 7.131], [-1.538, 7.703, 7.122], [1.552, 3.089, 8.103], [-1.521, 3.098, 8.12], [-1.537, 6.121, 8.085], [-4.579, 6.142, 8.152], [1.55, 6.147, 8.197], [-1.585, 9.258, 8.22], [4.674, 6.141, 8.236], [1.534, 9.248, 8.209], [0.03, 3.262, 9.184], [3.144, 5.773, 9.261], [-0.076, 9.636, 9.261], [-3.021, 5.915, 9.254], [-0.102, 5.73, 9.231], [-2.97, 3.506, 9.264], [2.994, 3.289, 9.325], [0.108, 12.185, 9.358], [1.527, 7.707, 10.005], [1.339, 1.555, 11.484], [0.091, 4.005, 11.639], [-1.034, 6.508, 11.777], [2.628, 5.188, 11.852], [0.157, 10.231, 11.87], [-2.408, 2.781, 11.952], [-3.528, 5.272, 12.24], [-2.312, 8.927, 12.098], [5.053, 6.502, 12.262], [1.349, 7.712, 12.621], [-0.416, 2.272, 13.972], [-2.939, 7.109, 14.056], [0.735, 5.74, 14.031], [4.475, 4.621, 14.086], [1.982, 9.634, 14.204], [-5.396, 5.947, 14.828], [2.022, 3.369, 14.844], [-1.7, 4.66, 14.862], [3.26, 7.105, 14.844], [-0.473, 8.315, 14.864], [-2.283, 2.793, 16.989], [-1.067, 6.485, 16.998], [1.397, 1.568, 16.994], [0.155, 10.194, 16.989], [2.626, 5.263, 16.981], [0.171, 4.021, 16.99], [1.391, 7.717, 16.987], [-2.308, 8.943, 17.005], [-3.535, 5.273, 16.992], [5.096, 6.505, 16.995], [-0.443, 2.18, 19.171], [0.789, 5.871, 19.161], [-2.91, 7.105, 19.173], [2.014, 9.566, 19.145], [4.478, 4.644, 19.158], [-1.676, 4.642, 19.836], [-0.441, 8.338, 19.837], [2.019, 3.411, 19.838], [-5.372, 5.874, 19.839], [3.248, 7.106, 19.838], [-2.288, 2.795, 21.61], [-1.051, 6.488, 21.612], [1.407, 1.562, 21.618], [0.178, 10.182, 21.613], [2.642, 5.259, 21.612], [-3.517, 5.255, 22.285], [-2.287, 8.949, 22.289], [0.18, 4.028, 22.278], [5.104, 6.494, 22.292], [1.411, 7.722, 22.307], [2.044, 9.577, 24.461], [-2.913, 7.104, 24.455], [-0.428, 2.184, 24.458], [4.48, 4.642, 24.439], [0.798, 5.864, 24.468], [-1.658, 4.647, 24.465], [-0.448, 8.327, 24.461], [2.014, 3.414, 24.456], [-5.372, 5.867, 24.456], [3.276, 7.104, 24.464]]}}], "notes_on_the_results": {"notes": ["the search could add or remove atoms at the chemical potentials given, as if from a reservoir, and the interface energy includes what that gained; had the two crystals been their only source, with pure elements left over, the same cells would give 3.04 J/m², or less if those elements reacted in turn"]}, "run_times": ["structure search with the learned potential PET-MAD (235 atoms): 896 s on 16 vCPUs (Intel Xeon).", "r²SCAN relaxation in our DFT code (235 atoms): 363 s on 16 vCPUs (Intel Xeon).", "r²SCAN single point in our DFT code (235 atoms): 514 s on 60 vCPUs (Intel Xeon)."]}